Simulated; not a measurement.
{"formula": "RbS3", "space_group": "P2_1/c", "property": "barrier to an ion's migration", "of": {"ion": "Rb", "charge": 1, "mechanism": "vacancy", "path": "the easiest that leads in all three directions"}, "method": {"name": "r²SCAN+rVV10 in a supercell, on paths from nudged elastic bands in the learned potential PET-MAD", "program": "The DFT code, with UPET 0.3.1 and ASE 3.30 for the paths", "known_error": "For vacancies of singly charged cations in eleven crystals in our tests, plain r²SCAN missed measured barriers by 0.1 eV on average, and at worst by 0.3 eV."}, "notes": ["The barrier is the least energy, above the lowest form of one isolated vacancy, at which the hops that were found join into one network in three directions. The energy to make the vacancy, its binding to other defects, and zero-point motion are left out.", "The supercell has 64 atoms and repeats every 11.8 Å, with the crystal's lattice held. The vacancy is made by removing Rb⁺, against a uniform background charge, so no polaron goes with it.", "The potential's own figures and the size corrections come from structures that the learned potential PET-MAD relaxed and DFT didn't. The potential was trained on r²SCAN, and has no notion of charge.", "Each energy has its own size correction, for the strain between the defect and its periodic copies, which the potential finds in a cell of 256 atoms.", "An element's sites are numbered in the order in which the structure lists them.", "The search follows a limited number of forms and hops, and can miss a lower path.", "Fixed settings of the search for hops, unless a run says otherwise: BFGS relaxes the defect's forms to 0.015 eV/Å or for 150 steps, whichever comes first. Each hop is first relaxed halfway along, in up to 5 of the roomiest ways past the atoms in between. Only hops that may bear on a barrier, and a few more, get a band, by one of those ways. Another way gets one only if its middle lies below that band's top, so a lower way can be missed. A band starts with 5 to 9 images between its ends, and has springs of 1 eV/Å² and the improved tangent. FIRE moves it to 0.3 eV/Å or for 25 steps, and then, with its top image climbing and looser limits for the others, to 0.04 eV/Å or for 80 steps. A band that passes a resting place is split there. A top image that hasn't settled is then moved on its own, by BFGS. A hop is given up if its ends relax to other places, if over 0.12 eV/Å is left on its top image, or if an atom jumps over 2.2 Å between images. In a larger cell BFGS relaxes each form and saddle to 0.01 eV/Å or for 110 steps, with a saddle kept from moving along its unstable mode, or along its band if none is found. It counts as lost there if its fastest atom's distance to one of its 4 nearest neighbours changes by over 0.3 Å. Any band still running 120 minutes into the search is stopped, and so is any relaxation at 180 minutes.", "Fixed settings of the denser bands in PET-MAD: up to 12 hops that still have no saddle, and may decide the easiest path or the barrier that was asked for, get such bands from two starts, and keep the lower. Those have 7 to 35 images between their ends, whatever number the run has set, and springs of 5 eV/Å². FIRE moves them whole for up to 250 steps, and only then do their top images climb, by BFGS. They are given up 220 minutes into the search, and in this potential the search's other two limits on time are 180 minutes longer than usual.", "Fixed settings of DFT's correction of a hop: it takes up to 10 quasi-Newton steps, which start from the potential's force constants and move no atom over 0.2 Å. They end once the next is predicted to change the energy by under 0.02 eV, or 0.06 after the last that is allowed, and that change is added. A saddle whose first forces reach 0.15 eV/Å (rms) is also tested by a step off it, if any step is left.", "The remaining notes are on the crystal's structure and ground state.", "The gap in r²SCAN+rVV10 is typically 20 to 30% too narrow, by our tests."], "caution": "Some of these results are doubtful; see the notes after them.", "values": {"barrier_in_all_three_directions_eV": 0.51, "hops_calculated_in_DFT": [{"between": "Rb2 and Rb1", "length_Å": 4.58, "saddle_above_the_lowest_form_eV": 0.43}, {"between": "Rb2 and Rb1", "length_Å": 4.76, "saddle_above_the_lowest_form_eV": 0.43}, {"between": "Rb2 and Rb2", "length_Å": 4.38, "saddle_above_the_lowest_form_eV": 0.51}, {"between": "Rb1 and Rb1", "length_Å": 4.9, "saddle_above_the_lowest_form_eV": 0.66}], "energy_above_the_lowest_form_eV": {"Rb2": 0.0, "Rb1": 0.04}, "neighbours_of_the_moving_ion": {"at_the_limiting_saddle": "8 S at 3.12 to 3.57 Å", "nearest_other_atom_there": "S at 4.25 Å", "nearest_S_there_had_they_not_moved": "2.53 to 3.62 Å", "nearest_S_when_it_is_on_its_lattice_site": "9 at 3.23 to 3.68 Å"}, "size_correction_in_the_barrier_eV": 0.03, "by_the_learned_potential_alone": {"barrier_in_all_three_directions_eV": 0.56, "energies_along_the_limiting_hop_without_size_correction_eV": [0.0, 0.08, 0.25, 0.46, 0.53, 0.43, 0.23, 0.08, 0.0], "limiting_hop_bows_by_Å": 0.0}}, "structure": {"cell": {"a": 6.685, "b": 12.194, "c": 11.754, "beta": 105.87}, "sites": [["Rb", "4e", 0.1885, 0.1062, 0.4035], ["Rb", "4e", 0.2898, 0.6411, 0.4779], ["S", "4e", 0.0304, 0.085, 0.8334], ["S", "4e", 0.1079, 0.179, 0.7095], ["S", "4e", 0.1971, 0.1279, 1.0006], ["S", "4e", 0.2963, 0.6106, 0.0748], ["S", "4e", 0.4304, 0.1282, 0.7157], ["S", "4e", 0.4338, 0.5366, 0.2321]], "relaxed_in": "r²SCAN+rVV10", "starting_structure": "a guess, made by putting other elements into another crystal's structure, and relaxing or resizing it with learned potentials"}, "ground_state": {"method": "r²SCAN+rVV10", "program": "dft", "energy_above_hull_meV_per_atom": 7, "magnetic_order": "none"}, "notes_on_the_results": {"notes": ["As the potential relaxes it, without DFT, the vacancy is lowest at Rb2. It is 0.03 eV higher at Rb1 (1 atom of S has moved 1.4 Å).", "The potential, which knows no charge, moves atoms of another element by over 0.7 Å, so DFT also started the charged vacancy without that move. The two starts ended differently for 2 of the 2 forms that were tested. At its last step, settled or not, the lowest such cell that started without the move lay 0.10 eV above the lowest form in r²SCAN+rVV10.", "The path also needs 1 other kind of hop, with a lower saddle, which this calculation left to the potential.", "On the potential's vacancy and saddle, r²SCAN+rVV10 found forces of 0.12 eV/Å (rms). Relaxing them in r²SCAN+rVV10 moved atoms by up to 0.07 Å. That took 1 step for the vacancy and 1 step for the saddle.", "Of 15 candidate hops, the potential has a finished band for 6. With no correction for the cell's size, it has the limiting hop's top at 0.53 eV. The lowest hops that this calculation left to the potential are one from Rb1 to Rb1, of 4.62 Å along ⟨2 1 −1⟩, with its top at 0.32 eV; one from Rb2 to Rb1, of 5.75 Å, at 0.87 eV. Those with no finished band include one from Rb2 to Rb1, of 4.91 Å, whose roughly relaxed middle lies at 1.06 eV.", "The easiest path, which crosses the crystal in the (1 0 −2) plane, takes 0.43 eV, by a calculation that rests partly on structures which only the potential relaxed.", "To the potential this lattice is squeezed, with a mean pressure of 0.6 GPa, which can shift its own values.", "In the supercell the potential has 0.48 eV for the saddle that limits its own easiest path, and on the same structures, with no atom moved, a second potential, PET-OMat, has 0.45 eV."]}, "run_times": {"this_property": ["The learned potential PET-MAD, relaxations and nudged elastic bands for a vacancy's hops, then single points of the smaller cell in PET-OMat (63 atoms, at least 6 paths, minima and saddles relaxed again with 255 atoms): 5.5 min on 16 vCPUs (AMD EPYC).", "The learned potential PET-MAD, finite-difference Hessian to precondition DFT's steps, 8 runs (63 atoms): 33 to 51 s each on 4 vCPUs (AMD EPYC), summing to 5.7 min.", "r²SCAN+rVV10 single point, 18 runs (63 atoms, 1 k-point, charged cell): 16 to 71 s each on 4 vCPUs, summing to 13 min.", "Together these used 2.7 vCPU-hours."]}}